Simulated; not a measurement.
{"formula": "Ta2O5", "space_group": "Pbam", "property": "orbital make-up of the electronic states", "method": {"name": "r²SCAN, with Löwdin's projections of the states", "program": "our DFT code", "known_error": "In our tests on 61 crystals, our DFT code and VASP agreed within 0.05 eV on a centre and 1 point on a share nine times in ten, but another choice of orbitals often changes a share by 10 to 60% of itself, and typically moves a centre by 0.1 eV, or by 0.3 for an early metal's d and 0.7 for a metal's p."}, "notes": ["Our DFT code projects the states on free atoms' orbitals, made orthogonal by Löwdin's method, and our own script averages over energy, so counts and shares are approximate.", "A shell's centre is the mean energy of the middle 80% of its filled states, over all its element's atoms, and its marks are the means around their 10% and 90% points. Its count includes its share of the bonds, so a formally empty shell has one too.", "What a shell has below the lowest energy that is counted, as in the 2s bands of N, O and F, is left out, so its count can be short.", "Energies are from the valence-band top, and states are counted down to −12 eV. A shell may have gaps between its marks, so its centre is a mean and needn't be a level. Weight in a distant band can pull a mark far out, and the centre too.", "The shares of the highest filled and the lowest empty state are means over any states that are degenerate with them. Those within 0.3 eV can differ, since a flatter band nearby can outweigh that state.", "The rest of the states lies in shells that aren't named, such as most elements' outer s, or in no orbital, as between the atoms. Most metals' empty p shells aren't projected on, so their neighbours' counts and shares take in part of that weight.", "These states are calculated without spin–orbit coupling, which would split Ta 5d.", "The remaining notes are on the crystal's structure and ground state.", "In a wide-gap oxide of Ti, V, Nb, Ta, Mo or W, the gap in r²SCAN is typically 0 to 15% below the measured edge of absorption, by our tests."], "caution": "The crystal's structure or ground state is in some doubt; see the notes after the results.", "values": {"filled_shells": {"Ta 5d": {"electrons_per_atom": 2.3, "centre_eV": -3.71, "lower_mark_eV": -5.1, "upper_mark_eV": -1.9}, "O 2p": {"electrons_per_atom": 4.9, "centre_eV": -2.51, "lower_mark_eV": -4.7, "upper_mark_eV": -0.7}}, "shares_within_0.3_eV_of_the_valence_band_top_percent": {"O 2p": 97, "Ta 5d": 2, "the rest": 1}, "shares_within_0.3_eV_of_the_conduction_band_bottom_percent": {"Ta 5d": 91, "O 2p": 7, "the rest": 2}, "shares_of_the_highest_filled_state_percent": {"O 2p": 97, "Ta 5d": 2, "the rest": 1}, "shares_of_the_lowest_empty_state_percent": {"Ta 5d": 94, "O 2p": 4, "the rest": 2}}, "structure": {"cell": {"a": 5.603, "b": 12.125, "c": 3.563}, "sites": [["Ta", "4g", 0.1471, 0.1424, 0], ["O", "2a", 0, 0, 0], ["O", "4g", -0.1177, 0.2281, 0], ["O", "4h", 0.2364, 0.618, 0.5]], "relaxed_in": "r²SCAN", "starting_structure": "a calculated one from the Materials Project"}, "ground_state": {"method": "r²SCAN", "program": "our DFT code", "energy_above_hull_meV_per_atom": 114, "magnetic_order": "none"}, "notes_on_the_results": {"notes": ["The remaining notes are on the crystal's structure and ground state.", "The crystal's relaxation moved far from the starting structure.", "The crystal lies 114 meV per atom above another structure of this formula, one built by analogy with a form of Nb₂O₅, in space group C2/c.", "Another structure of this formula, one from the Materials Project in space group C2/m, lies 101 meV per atom below the crystal."]}, "run_times": {"this_property": ["Our DFT code, r²SCAN single point with density of states (14 atoms, 105 k-points, 800-point k-mesh for the density of states): 20 s on 16 vCPUs (AMD EPYC)."]}}